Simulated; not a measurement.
{"material": "amorphous SiO₂/largely crystalline HfO₂ with an oxide layer of 75% Y and 25% Nb", "family": "dipole layers between amorphous silica and largely crystalline hafnia", "design": {"dopant": "Nb", "codopant": "Y", "share": 75}, "added_cations_1e14_per_cm2": {"Nb": 1.81, "Y": 5.44}, "method": "Learned potentials made this structure. NEP89 quenched the two films, and PET-MAD relaxed them, and then, with every mass set to 25 u, melted the middle of the stack at 5000 K, held it at 3200 K for 4.5 ps, cooled it to 1400 K in 9 ps and then to 100 K, and relaxed it. r²SCAN in our DFT code at 500 eV (PAW, Γ point, dipole correction) then relaxed it for up to 12 steps, towards 0.12 eV/Å. Atoms tagged 0 stayed where the potentials put them, and those tagged 2 moved as one body. The undoped stacks' and crystalline oxides' values were calculated beforehand in our DFT code, with the same PAW files. A threshold shift is the vacuum step of a blank, which is the same stack with a layer of HfO₂, less this stack's.", "check_against_measurements": {"summary": "This method missed its check against measured shifts twice. At first, against the stack with no layer, only three of La, Al, Y, Mg and Sc had the right sign, where four were asked. The blank was brought in after that, and Ti, Ta, Sr and three lanthanides were tried, the last with Y standing in for them in the melt. Differences between layers were then 0.32 V off (root mean square), where 0.25 was allowed and predicting no change gives 0.44. Against the blank, ten of the 11 shifts were too negative, and two of the three measured as positive weren't reproduced. The most negative shift was about twice the largest reported for it, and for the four new elements with negative measured shifts, differences were no better than predicting none. So the check supports a large change's direction, and not its size. Most measured doses are unknown, and two values are inferred from abstracts. The other elements, and the gap, thickness and energy, are unchecked.", "properties": {"threshold shift": {"bar": "missed, with differences between layers 0.32 V off, where 0.25 was allowed and predicting no change gives 0.44, and two of three measured positive shifts not reproduced", "least_change_taken_as_resolved": "0.75 V"}}}, "limits": "There is no silicon channel, gate metal or fixed charge, and the layer was put at the interface by hand. The potentials have no explicit long-range electrostatics. PET-MAD's energies favour large dipoles more than r²SCAN's do, so it probably exaggerates differences between layers. The slab's free faces can set its gap. The melt's height is fixed by an assumed volume for each oxide, which the added thickness mostly repeats.", "zero_of_the_shifts": "The blank only adds HfO₂ to HfO₂, which should shift nothing, yet its vacuum step lies 0.26 ± 0.05 V from that of the stack with no layer, for an unknown cause. So the zero of these shifts is unsure by about that much, and those from the blank were mostly more negative than the measured ones.", "cells": 128, "threshold_shift_V": {"mean": -0.374, "standard_error": 0.071}, "added_thickness_angstrom": {"mean": 2.733, "standard_error": 0.022}, "slab_gap_r2SCAN_plus_HSE06_opening_eV": {"mean": 4.498, "standard_error": 0.057}, "energy_per_cation_from_crystalline_oxide_eV": {"mean": -0.102, "standard_error": 0.032}, "single_cells_shifts_V": [1.33, -0.75, -1.7, -0.55, -1.31, 0.09, -0.06, 0.19, -1.88, -0.75, -0.25, -2.6, -0.71, 0.32, -0.02, -0.39, -1.25, 0.27, 0.41, 0.3, -1.25, -0.49, 0.39, -0.91, 0.39, -0.13, 0.13, -0.67, -0.82, -0.55, 0.28, -0.98, 0.21, -0.37, 0.77, -0.77, -0.98, 0.0, -1.13, 0.38, -1.21, -0.41, -0.71, 0.13, -1.53, -0.15, 0.77, 0.26, -2.23, -0.38, -1.01, 0.59, 0.46, 1.75, -0.84, 0.86, -1.45, -0.26, -0.32, -0.69, -0.6, -0.64, 0.15, 0.16, -0.67, 0.88, 0.87, 0.74, -0.96, -0.64, -3.22, 1.15, 0.66, -0.1, -0.76, 0.18, -0.94, 1.02, -0.46, 0.11, 0.22, -0.4, 0.34, -0.26, -0.31, -1.01, -0.36, 0.06, -0.4, -0.15, -0.07, -1.02, -0.01, -0.55, -0.3, -0.4, -1.45, -0.22, -1.28, -0.47, -0.59, -1.19, 0.45, 0.27, 0.94, 0.21, 0.0, -0.0, -0.76, -0.66, -0.85, -1.33, -1.1, -0.09, -1.51, -2.17, 0.18, -1.56, -1.2, -0.52, -0.19, -0.82, 0.22, -0.66, -0.13, -1.34, 0.71, -0.88], "report": "Means over 128 cells, each ± its standard error. Learned potentials melted, quenched and relaxed them, and r²SCAN relaxed their middles further.\nThreshold shift from the blank: −0.37 ± 0.07 V. Single cells scatter by 0.80 V, with quartiles of −0.84, −0.38 and +0.18 V.\nThat is a dipole of −0.14 ± 0.03 D for each added cation, counted positive where the hafnia's side is positive.\nFrom the stack with no layer, the shift would be −0.11 ± 0.07 V. The check against measurements didn't settle which zero is better.\nFormal ionic charges on the same atoms, with no electronic screening, would give −0.47 ± 0.30 V from the blank.\nIn 4 of the cells, HSE06 at fixed atoms moves the shift by −0.01 ± 0.02 V. That isn't included.\nNo measured shift was compared for Nb.\nMeasured with Y alone, in other stacks: −0.14 V for 0.1 nm of its oxide, and −0.22 V for 0.7 nm (Zheng et al., IEEE Transactions on Electron Devices, 2022).\nNb: effective coordination number 4.6, with Nb–O bonds of 1.92 Å. Of its oxygens, 21% also bind Si and 53% Hf. Its depths have a standard deviation of 1.5 Å.\nY: effective coordination number 5.2, with Y–O bonds of 2.26 Å. Of its oxygens, 41% also bind Si and 54% Hf. Its depths have a standard deviation of 1.9 Å.\nAgainst the stack with no layer, Si–O–Si bridges change by −1.7 ± 0.2 a cell, and oxygens on just one Si by +3.5 ± 0.4. Against the blank, whose HfO₂ itself opens about two bridges, they change by +0.3 ± 0.2 and −0.6 ± 0.4.\nThickness added to the stack with no layer: +2.73 ± 0.02 Å. The melt was held 2.84 Å taller, by an assumed 39.1 Å³ for each added cation with its oxygen, so this thickness mostly repeats an input.\nGap of the whole slab: 4.50 ± 0.06 eV, against 5.09 in the blank. It is r²SCAN's mean of 3.44 eV, plus the 1.06 eV that HSE06 adds in 4 of the cells.\nIn r²SCAN the highest filled state lies 95% on O, with 35% in the two unmelted outer layers. In r²SCAN the lowest empty state lies 54% on Nb, 34% on O, 7% on Hf, with 6% in the two unmelted outer layers. A state's shares are as our DFT code divides it among the atoms, and another division would give other shares.\nEnergy to take in a cation from Nb₂O₅ (space group 15, relaxed in r²SCAN in VASP) and Y₂O₃ (space group 206, relaxed in r²SCAN in VASP): −0.10 ± 0.03 eV. It includes what the fast quench leaves in the glass.\nr²SCAN's root mean square force on the melted atoms was 0.18 eV/Å before it relaxed them. The largest force left in a cell has a median of 0.11 eV/Å, and is at most 2.00.", "run_times": ["melt and quench of 2 cells with the learned potential PET-MAD, 64 runs (166 atoms): 2,129 to 5,341 s each on 4 vCPUs (AMD EPYC, Intel Xeon).", "r²SCAN relaxation in our DFT code, 128 runs (166 atoms): 112 to 781 s each on 16 vCPUs (AMD EPYC, Intel Xeon).", "HSE06 single point in our DFT code, 4 runs (166 atoms): 390 to 720 s each on 16 vCPUs (AMD EPYC, Intel Xeon)."]}